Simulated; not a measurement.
{"formula": "Cr3Ga", "space_group": "Pm-3n", "property": "phonon spectrum", "method": {"name": "harmonic phonons by finite displacements in r²SCAN", "program": "The DFT code for the forces and phonopy 4.13 for the interpolation, with our own scripts for the force constants and sums", "known_error": "In our tests on crystals that r²SCAN makes magnetic metals, the highest optical frequency at Γ, without any longitudinal shift, was typically 4% from the measured one and at worst 19% (12 crystals), but it gave a stable ferromagnet (hcp Co) a large imaginary mode in two programs."}, "notes": ["The force constants are from frozen waves at 4 distinct wavevectors, on a superlattice that is at least 9 Å across.", "Its magnetic state has less symmetry than its space group, as has any distortion that comes with it, which can split modes, and where it makes two kinds of one named point, the softer is listed.", "The electrons are smeared by 0.15 eV, which weakens any anomaly that comes from the Fermi surface.", "On a superlattice under 10 Å across the displacements may be off by 5% or more, since it has few of the long waves on which they rest.", "The sums over the modes are given whether or not the crystal survives to each temperature, and leave out anharmonicity, thermal expansion, the electrons' part and the spins' part.", "The k-points can move a metal's low modes far: in our tests a denser mesh raised one by half in one metal, and made a large imaginary one real in another.", "An instability that the Fermi surface causes between the calculated wavevectors could be missed, as could a weak one to a uniform strain.", "The Debye temperature is that of a Debye spectrum with the same mean frequency, and can lie far from the usual one, which rests on the sound waves.", "The dispersion's lines are in the reciprocal axes of the conventional cell, and run from Γ up to the wave that doubles the primitive cell. A point with * is interpolated, which is least sure for the lowest branches, and can make a real mode imaginary. On a superlattice under 10 Å across, a low mode with * can be off by half or more, as one was in our test of HfVGe. The moments make some equivalent directions unlike. Each line is only one of those, and its indices don't say which.", "The remaining notes are on the crystal's structure and ground state.", "r²SCAN puts the magnetic metals Cr, Fe and Co too low in energy beside many of their compounds, so one that has been made can seem unstable, most of all where that element is among its competing phases.", "r²SCAN can give a metal moments that are too large, or that the real one lacks, and can choose the wrong order.", "r²SCAN's large moments on Cr made several metals' volumes over 5% too large in our tests."], "caution": "The crystal's structure or ground state is in some doubt; see the notes after the results.", "structure": {"cell": {"a": 4.859}, "sites": [["Cr", "6c", 0.25, 0, 0.5], ["Ga", "2a", 0, 0, 0]], "relaxed_in": "r²SCAN", "starting_structure": "a measured one from the Crystallography Open Database"}, "values": {"has_imaginary_modes": false, "highest_frequency_cm-1": 275, "optical_frequencies_at_gamma_cm-1": [117, 124, 124, 150, 161, 161, 165, 170, 188, 188, 201, 220, 221, 221, 227, 227, 244, 251, 251, 270, 270], "frequencies_at_zone_boundary_cm-1": {"X": [91, 91, 101, 101, 147, 147, 160, 160, 163, 163, 172, 172, 186, 186, 206, 206, 219, 219, 237, 237, 254, 254, 270, 270], "M": [106, 109, 125, 130, 140, 142, 151, 153, 161, 165, 183, 183, 194, 203, 205, 206, 217, 222, 231, 238, 244, 246, 250, 275], "R": [130, 130, 130, 130, 148, 148, 158, 158, 158, 158, 190, 190, 198, 198, 198, 198, 205, 205, 241, 241, 241, 241, 256, 256]}, "dispersion_cm-1": {"(ζ, 0, 0)": {"ζ = 0": [0, 0, 0, 117, 124, 124, 150, 161, 161, 165, 170, 188, 188, 201, 220, 221, 221, 227, 227, 244, 251, 251, 270, 270], "ζ = 1/8*": [26, 29, 46, 117, 122, 126, 151, 161, 162, 168, 170, 184, 190, 200, 214, 216, 220, 230, 230, 244, 250, 251, 269, 271], "ζ = 1/4*": [51, 56, 89, 116, 117, 134, 152, 161, 164, 169, 175, 176, 195, 199, 204, 212, 216, 230, 231, 243, 251, 252, 267, 272], "ζ = 3/8*": [73, 81, 105, 112, 128, 143, 152, 161, 163, 169, 173, 179, 187, 192, 205, 208, 213, 225, 232, 242, 253, 253, 267, 272], "ζ = 1/2": [91, 91, 101, 101, 147, 147, 160, 160, 163, 163, 172, 172, 186, 186, 206, 206, 219, 219, 237, 237, 254, 254, 270, 270]}, "(ζ, ζ, 0)": {"ζ = 0": [0, 0, 0, 117, 124, 124, 150, 161, 161, 165, 170, 188, 188, 201, 220, 221, 221, 227, 227, 244, 251, 251, 270, 270], "ζ = 1/8*": [35, 42, 65, 118, 124, 126, 154, 160, 164, 166, 167, 187, 191, 199, 208, 214, 218, 234, 234, 243, 249, 252, 268, 270], "ζ = 1/4*": [67, 79, 115, 122, 127, 130, 154, 160, 164, 172, 174, 184, 190, 194, 198, 210, 212, 232, 236, 245, 246, 253, 262, 271], "ζ = 3/8*": [93, 110, 111, 128, 139, 146, 147, 158, 167, 171, 180, 184, 190, 190, 197, 210, 215, 224, 230, 245, 248, 250, 251, 274], "ζ = 1/2": [106, 109, 125, 130, 140, 142, 151, 153, 161, 165, 183, 183, 194, 203, 205, 206, 217, 222, 231, 238, 244, 246, 250, 275]}, "(ζ, ζ, ζ)": {"ζ = 0": [0, 0, 0, 117, 124, 124, 150, 161, 161, 165, 170, 188, 188, 201, 220, 221, 221, 227, 227, 244, 251, 251, 270, 270], "ζ = 1/8*": [47, 52, 76, 119, 125, 125, 154, 161, 164, 167, 168, 187, 190, 199, 205, 214, 217, 234, 235, 241, 247, 253, 269, 269], "ζ = 1/4*": [92, 95, 123, 125, 131, 134, 155, 166, 169, 172, 173, 182, 184, 193, 196, 210, 210, 227, 232, 241, 242, 256, 267, 267], "ζ = 3/8*": [122, 124, 128, 133, 138, 139, 157, 162, 166, 170, 182, 183, 191, 192, 199, 207, 207, 212, 229, 236, 245, 253, 259, 262], "ζ = 1/2": [130, 130, 130, 130, 148, 148, 158, 158, 158, 158, 190, 190, 198, 198, 198, 198, 205, 205, 241, 241, 241, 241, 256, 256]}}, "density_of_states": {"bin_width_cm-1": 20, "percent_of_modes": [0, 0, 1, 1, 3, 7, 9, 10, 14, 13, 12, 10, 12, 7]}, "mean_frequency_cm-1": 185, "mean_frequency_by_element_cm-1": {"Cr": 188, "Ga": 174}, "debye_temperature_of_the_mean_frequency_K": 354, "widest_gap_cm-1": 0, "zero_point_energy_meV_per_atom": 34.3, "vibrational_free_energy_meV_per_atom": {"50 K": 34, "100 K": 32, "200 K": 16, "298 K": -10, "600 K": -132, "1000 K": -354}, "vibrational_entropy_J_per_K_mol_atoms": {"50 K": 1.7, "100 K": 8.2, "200 K": 20.9, "298 K": 29.9, "600 K": 46.7, "1000 K": 59.3}, "isochoric_heat_capacity_J_per_K_mol_atoms": {"50 K": 4.8, "100 K": 14.4, "200 K": 21.4, "298 K": 23.3, "600 K": 24.5, "1000 K": 24.8}, "isochoric_specific_heat_at_298_K_J_per_g_K": 0.412, "mean_on_site_force_constant_N_per_m": {"Cr": 116, "Ga": 136}, "rms_displacement_along_one_axis_at_298_K_Å": {"Cr": 0.077, "Ga": 0.074}, "rms_displacement_along_one_axis_at_0_K_Å": {"Cr": 0.044, "Ga": 0.04}}, "ground_state": {"method": "r²SCAN", "program": "dft", "energy_above_hull_meV_per_atom": 66, "magnetic_order": "antiferromagnetic"}, "notes_on_the_results": {"notes": ["The zone's boundary is listed only where a wave doubles the cell. The softest mode there has 66% of its kinetic energy on Cr and 34% on Ga, and moves the atoms mostly across the wavevector.", "The spectrum has no gap wider than 6 cm⁻¹.", "The forces are those of its calculated antiferromagnetic order at 0 K.", "The remaining notes are on the crystal's structure and ground state.", "Its volume ends 14% larger than in the measured structure from which it began, which is beyond the usual error.", "In its magnetic order, a distortion strains the crystal by up to 0.2% and shifts atoms by up to 0.09 Å, which is averaged out in the structure that is given."]}, "run_times": {"this_property": ["r²SCAN single point, 23 runs (spin-polarised): from 11 s (8 atoms, 864 k-points) to 6.6 min (16 atoms, 432 k-points) on 16 vCPUs, summing to 66 min.", "phonopy, phonon spectrum and thermal properties from given force constants (8 atoms): 2 s on 4 vCPUs (AMD EPYC).", "phonopy, phonon density of states from given force constants (8 atoms): 2 s on 4 vCPUs (AMD EPYC).", "phonopy, phonon dispersion from given force constants (8 atoms): 1 s on 4 vCPUs (AMD EPYC).", "Together these used 18 vCPU-hours."]}}